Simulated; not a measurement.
{"step": "O2* → 2 O*", "covered_by": "hfac*, 3 in the cell, or 1.7 a nm²", "abbreviations": {"hfac": "hexafluoroacetylacetonate, C5HO2F6"}, "face": "Rh(211)", "about": "Part of a network of reactions for the thermal atomic layer deposition of Rh on itself. The slab was cut from the crystal at rev-vdW-DF2's lattice (a = 3.811 Å), and is 8.4 Å thick, with its lowest 50% of atoms held. It has (111) terraces three atoms wide, between (100) steps. In rev-vdW-DF2's tests of this slab with Cl, CO and an adatom, a finer k-mesh than the energies' moved an energy of adsorption by up to 0.02 eV (1.3%), a wider cell (where the site was the same) by 0.006 eV (0.4%), and more held layers by 0.03 eV (1.7%), where the percentages are of those energies' mean size. The clean slab has no moment in rev-vdW-DF2, but r²SCAN+rVV10 has a magnetic state that is 2 meV an atom lower, which isn't used.", "method": "Plane-wave PAW DFT in our DFT code. rev-vdW-DF2 made the structures and vibrations, from starts that learned potentials proposed, and r²SCAN+rVV10, optB88-vdW and RPBE are single points on those structures. optB88-vdW is close kin to rev-vdW-DF2, so their agreement shows little. RPBE has no dispersion, so it binds large fragments too weakly, to the slab and to each other. A star marks what is adsorbed. Energies are electronic, with no zero-point energy unless they say so. PET-MAD ran with D3 dispersion. The slab is Rh120, with its lowest 60 atoms held, in a cell of 1.78 nm² by 27.5 Å, with a dipole correction. Its k-mesh is 2×2 shifted for structures and 2×2 shifted for energies, which are extrapolated from a Gaussian smearing of 0.2 eV. Each energy had a search for lower electronic states. rev-vdW-DF2's also tested for a magnet, and the other methods have spin only where it found one. In a bond or a structure the slab's atoms are marked (s) and the layer's (l), and z is from the slab's highest atom under the layer alone. Atoms count as bonded within 1.22 times the sum of their covalent radii plus 0.1 Å, and hollows of different stacking aren't told apart. Wavenumbers are with the slab held still, so by the reduced mass the stretch of a bond to one of its atoms is too low, by up to about half where that atom is much the lighter. The layer is held still too, so the stretch of a heavy atom's bond to one of its light atoms can be several times too low. The layer's copies are spectators, and whatever the equation names is added to them. Every structure has that same count, which stay whole on the slab but are arranged anew, and its energy is taken against the layer alone, as its own search arranged it, which needn't be the lowest way. What is added can squeeze the spectators into the rest of a small cell, which can cost more than on a wide face at this coverage. Only a metal atom that is added, bare or in a complex, may bond to spectators, and not if one of its ligands is their like. Any other bond to one counts as another species, and so as another step. Whether such a layer would form, or last at a process's temperature, isn't tested here. Each reactant and product is at its lowest found, in a cell of its own with the whole layer. But O2* was sought by landing the free molecule, so a lower form may lie behind a barrier. A path may pass through such a form, and the values still count from the given one.", "the_layer_alone_in_rev-vdW-DF2": {"copies_by_their_bonds": {"C to 1 Rh (×2); O to 1 Rh (×2)": 3}}, "search": "The learned potential PET-MAD began 18 scans and 40 guesses with the bonds half made, tried tops in 64 further arrangements of the spectators, and refined the lowest. DFT tried 3 of its lowest paths, and a lower one may exist. Moves between sites, of the spectators too, are taken to be faster than the step.", "known_errors": ["Against 15 barriers of small molecules on Ru, Rh, Ir and NiAl, derived from measurements (three are those of functionals that match molecular beams, one of them RPBE), the mean absolute error was 0.41 eV (46% of the mean size) in rev-vdW-DF2, 0.50 (55%) in r²SCAN+rVV10, 0.35 (39%) in optB88-vdW and 0.16 (18%) in RPBE. On average rev-vdW-DF2 put the 7 from the gas 0.56 eV (77%) too low, the 5 splittings on the surface 0.29 eV (31%) too low and the 3 recombinations 0.28 eV (22%) too high. In rev-vdW-DF2, 29 differences between them of over 0.2 eV (0.87 on average) were 58% off, and 86% had the right sign. So rev-vdW-DF2 missed our pass mark (0.2 eV and 25%, with differences under 50% off and 85% right in sign). RPBE met it. Trends between faces are barely tested. No measured case had a halogen, a precursor or a large ligand, or was on Mo or a silicide.", "That check is of clean faces. Among spectators only two values were checked, water's binding among O on Ru and CO's barrier to burning among O on Rh (with 0.44 of a layer, against the measured 0.5), and the mean absolute error was 0.18 eV (20% of the mean size) in rev-vdW-DF2, 0.33 (37%) in r²SCAN+rVV10, 0.18 (21%) in optB88-vdW and 0.27 (30%) in RPBE. These are too few for a pass.", "A lower arrangement may exist. A fragment that is no step's reactant has seldom had such a start.", "Of 161 random states and tops on covered faces, a search twice as long from another seed found one lower by over 0.1 eV for 29 (18%), by 1.12 eV at most, and only a higher one for 25. It found one for 1 of the 2 that had none.", "In 14 random cases with no spin in the narrower cells, VASP's r²SCAN+rVV10 gave the saddles' heights over their two ends within 0.008 eV of this program's on average (1.0% of their mean size), and 0.04 eV at worst."], "outcome": "The top is a saddle that was converged on DFT's forces, with a negative curvature along its mode. DFT relaxations from its two sides gave the structures before and after it. Those could stop at 0.05 eV/Å, so either may be a shelf and no true minimum.", "top_above_the_reactants_eV": {"covered": {"rev-vdW-DF2": 0.23, "r²SCAN+rVV10": 0.33, "optB88-vdW": 0.2, "RPBE": 0.22, "range": "0.13 eV, 53% of their mean size (0.13 eV without RPBE)"}, "clean": {"rev-vdW-DF2": 0.23, "r²SCAN+rVV10": 0.33, "optB88-vdW": 0.2, "RPBE": 0.22}}, "top_above_the_free_molecule_eV": {"covered": {"rev-vdW-DF2": -1.8, "r²SCAN+rVV10": -1.61, "optB88-vdW": -1.86, "RPBE": -1.03, "range": "0.83 eV, 53% of their mean size (0.25 eV without RPBE)", "signs": "agree"}, "clean": {"rev-vdW-DF2": -1.99, "r²SCAN+rVV10": -1.82, "optB88-vdW": -2.04, "RPBE": -1.42}}, "top_above_the_products_eV": {"covered": {"rev-vdW-DF2": 2.81, "r²SCAN+rVV10": 3.05, "optB88-vdW": 2.8, "RPBE": 2.9, "range": "0.25 eV, 9% of their mean size (0.25 eV without RPBE)"}, "clean": {"rev-vdW-DF2": 2.68, "r²SCAN+rVV10": 2.93, "optB88-vdW": 2.66, "RPBE": 2.56}}, "reaction_energy_eV": {"covered": {"rev-vdW-DF2": -2.58, "r²SCAN+rVV10": -2.71, "optB88-vdW": -2.6, "RPBE": -2.68, "range": "0.13 eV, 5% of their mean size (0.13 eV without RPBE)", "signs": "agree"}, "clean": {"rev-vdW-DF2": -2.45, "r²SCAN+rVV10": -2.6, "optB88-vdW": -2.46, "RPBE": -2.34}}, "rise_of_the_top_from_the_clean_face_eV": {"rev-vdW-DF2": 0.19, "r²SCAN+rVV10": 0.2, "optB88-vdW": 0.18, "RPBE": 0.39, "range": "0.21 eV, 88% of their mean size (0.02 eV without RPBE)", "signs": "agree"}, "rates": {"about": "By transition-state theory, at kT/h over the highest in free energy of the top and the two sides, with no tunnelling, diffusion or count of equivalent paths. Where two fragments meet, a constant is per site, and is to be multiplied by both coverages. The adsorbate's atoms vibrate harmonically on a rigid slab, with imaginary modes and those under 50 cm⁻¹ raised to that, which understates the entropy of what is loosely bound. They leave out the layer's own vibrations and the entropy of its arrangements.", "°C": [200, 300, 400], "forward": {"rev-vdW-DF2_zero_point_change_to_the_top_eV": -0.03, "rev-vdW-DF2_prefactor_over_the_top_at_300_°C_per_s": "7.6e+12", "log10_rate_constant_per_s": {"rev-vdW-DF2": [10.8, 11.2, 11.5], "r²SCAN+rVV10": [9.7, 10.3, 10.7], "optB88-vdW": [11.0, 11.4, 11.7], "RPBE": [10.8, 11.2, 11.5], "range": [1.3, 1.1, 1.0], "range_without_RPBE": [1.3, 1.1, 1.0]}}, "backward": {"rev-vdW-DF2_zero_point_change_to_the_top_eV": -0.03, "rev-vdW-DF2_prefactor_over_the_top_at_300_°C_per_s": "1.1e+13", "log10_rate_constant_per_s": {"rev-vdW-DF2": [-16.6, -11.4, -7.7], "r²SCAN+rVV10": [-19.1, -13.5, -9.5], "optB88-vdW": [-16.5, -11.3, -7.6], "RPBE": [-17.6, -12.2, -8.4], "range": [2.6, 2.2, 1.9], "range_without_RPBE": [2.6, 2.2, 1.9]}}, "from_the_gas": {"about": "Of an ideal gas that is trapped at every collision, and then either leaves or takes this step, on 15 sites a nm². It assumes a free way to where the path begins, which may be a ready hole in the layer, so the real chance may be orders of magnitude lower.", "collisions_per_site_and_s_at_10_Pa": [14000.0, 13000.0, 12000.0], "log10_chance_per_collision_if_the_way_in_is_free": {"rev-vdW-DF2": [0.0, 0.0, 0.0], "r²SCAN+rVV10": [0.0, 0.0, 0.0], "optB88-vdW": [0.0, 0.0, 0.0], "RPBE": [0.0, 0.0, 0.0], "range": [0.0, 0.0, 0.0], "range_without_RPBE": [0.0, 0.0, 0.0]}}}, "in_rev-vdW-DF2": {"apart": {"O2*": "O to 1 Rh (×2)", "O*": "O to 2 Rh"}, "along_the_path": {"before": {"eV_against_the_top_on_the_structures_mesh": -0.22, "parting_O1–O2_Å": 1.37, "bonded": "O to 1 Rh (×2)"}, "top": {"eV_against_the_top_on_the_structures_mesh": 0.0, "parting_O1–O2_Å": 1.71, "bonded": "O to 1 Rh (×2)"}, "after": {"eV_against_the_top_on_the_structures_mesh": -0.42, "parting_O1–O2_Å": 2.92, "bonded": "O to 1 Rh (×2)"}}, "at_the_top": {"bonds_to_the_slab_Å": {"O1–Rh(s)": [1.8], "O2–Rh(s)": [1.8]}, "bader_charge_e": -0.8, "bader_charges_e": {"O1": -0.4, "O2": -0.4}, "work_function_eV": {"the_layer_alone": 5.8, "with_it": 6.0}, "wavenumbers_cm-1": "390i 79 206 257 595 622", "to_the_nearest_spectators_Å": ["O1–O(l) 3.37", "O2–F(l) 3.55", "O1–F(l) 3.75"], "structure_Å": "O1 0.00 0.00 1.66; O2 -0.34 1.68 1.67; Rh(s) -0.44 -0.58 0.02; Rh(s) -0.97 2.08 0.04; O(l) 0.84 -3.26 1.88; F(l) 1.76 4.18 3.07; F(l) 2.94 1.45 3.48"}}, "notes": ["Some of the clean face's values are from a cell of another width."], "doubts": ["The barrier to getting through the layer from the gas has no estimate here, and may be what limits this step.", "Some of these results are doubtful; see the notes after them."], "notes_on_the_results": {"doubts": ["In rev-vdW-DF2 1 of 4 starts of O2* on the clean face didn't stay as they were. The lowest of those became 2 O*, 1.84 eV below the given state, which may be short-lived.", "On PET-MAD 7 of 40 starts of O2* on the clean face broke up, so it may split as it lands. Its state is only the lowest that stayed whole."]}, "run_times": ["a search for a fragment's layers with the learned potential PET-MAD (218 atoms): 7,872 s on 16 vCPUs (AMD EPYC).", "anneals by molecular dynamics, and relaxations with a learned potential, and not DFT (162 atoms): 142 s on one shared H100.", "relaxations with a learned potential, and not DFT (162 atoms): 3 s on one shared H100.", "rev-vdW-DF2 relaxation of a slab in our DFT code, 5 runs (162 atoms): 315 to 812 s each on 16 vCPUs (AMD EPYC).", "rev-vdW-DF2 single point on a slab in our DFT code, with a search for lower electronic states, 3 runs (162 to 164 atoms): 86 to 868 s each on 16 vCPUs (AMD EPYC, Intel Xeon).", "a search for a fragment's poses with the learned potential PET-MAD (122 atoms): 332 s on 16 vCPUs (Intel Xeon).", "a search for a step's saddles with the learned potential PET-MAD, 2 runs (122 to 164 atoms): 1,060 to 4,378 s each on 16 vCPUs (AMD EPYC, Intel Xeon).", "a search for a fragment's poses among spectators with the learned potential PET-MAD (164 atoms): 1,072 s on 16 vCPUs (AMD EPYC).", "rev-vdW-DF2 search for a saddle and its ends in our DFT code, with the learned potential PET-MAD choosing the steps (164 atoms): 3,564 s on 16 vCPUs (AMD EPYC).", "r²SCAN+rVV10 single point on a slab in our DFT code, with a search for lower electronic states, 2 runs (162 to 164 atoms): 342 to 538 s each on 16 vCPUs (AMD EPYC).", "optB88-vdW single point on a slab in our DFT code, with a search for lower electronic states, 2 runs (162 to 164 atoms): 151 to 174 s each on 16 vCPUs (AMD EPYC, Intel Xeon).", "RPBE single point on a slab in our DFT code, with a search for lower electronic states, 2 runs (162 to 164 atoms): 92 to 246 s each on 16 vCPUs (AMD EPYC, Intel Xeon).", "rev-vdW-DF2 force constants of an adsorbate by finite differences in our DFT code (164 atoms): 1,028 s on 16 vCPUs (Intel Xeon)."]}